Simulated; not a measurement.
{"title": "Later ligand exchange, on hydroxylated α-Al₂O₃(0001), with 15.3 bridging OH per nm²: first HfCl₄ binds at O–H and loses Cl as HCl; then the grafted group loses Cl as HCl to another O–H; and in this step the grafted group loses Cl as HCl to another O–H", "sort": "later ligand exchange", "process": "Steps of this sort occur in a precursor's half-cycle of atomic layer deposition. These molecules and this surface are one of many combinations that were calculated for comparison, and need not be a working process.", "equation": "O–H* + (O)₂HfCl₂* → (O)₃HfCl* + HCl", "notation": "A star marks what is bound to the surface. The atoms before a grafted atom count the surface's hydrogens that its ligands have taken, and it may be bonded to more.", "surface": "hydroxylated α-Al₂O₃(0001), with 15.3 bridging OH per nm², carrying the product of O–H* + HfCl₄ → O–HfCl₃* + HCl, and then of O–H* + O–HfCl₃* → (O)₂HfCl₂* + HCl. Its Hf atom is bonded to two O and one OH of the face's own", "molecules": ["HfCl₄, hafnium tetrachloride", "HCl, hydrogen chloride"], "series": [{"series": "on several surfaces: first HfCl₄ binds at X–H and loses Cl as HCl; then the grafted group loses Cl as HCl to another X–H; and in this step the grafted group loses Cl as HCl to another X–H", "what_changes": "the surface", "here": "hydroxylated α-Al₂O₃(0001), with 15.3 bridging OH per nm²"}, {"series": "on hydroxylated α-Al₂O₃(0001), with 15.3 bridging OH per nm²: first MCl₄ binds at O–H and loses Cl as HCl; then the grafted group loses Cl as HCl to another O–H; and in this step the grafted group loses Cl as HCl to another O–H", "what_changes": "the central atom M", "here": "Hf"}, {"series": "on hydroxylated α-Al₂O₃(0001), with 15.3 bridging OH per nm²: first HfL₄ binds at O–H and loses L as HL; then the grafted group loses L as HL to another O–H; and in this step the grafted group loses L as HL to another O–H", "what_changes": "the ligand L", "here": "Cl"}, {"series": "on hydroxylated α-Al₂O₃(0001), with 15.3 bridging OH per nm²: HfCl₄ loses one Cl after another, the first as it arrives from the gas", "what_changes": "the number of ligands already lost", "here": 2}], "method": {"slab": "The slab was cut from the bulk crystal, with 4 Al–O₃–Al layers, of which the lowest is held. Each outer Al was replaced by three H. Its back is bare and relaxed. The cell has r²SCAN+rVV10's own lattice constants. For this record DFT relaxed all but the 35 held atoms of the slab's 155 (Al₄₉HfH₁₉O₈₄Cl₂), in a periodic cell of 12.58 by 12.58 Å at 120° (1.37 nm²) that is 22.5 Å high.", "dft": "Plane-wave PAW DFT in our DFT code, with a cutoff of 540 eV (around which the plane waves fade out), the Γ point alone, Gaussian smearing of 0.01 eV and a dipole correction. Each gas is one molecule in a box, at the same cutoff. Structures were converged on r²SCAN+rVV10's own forces, to 0.03 eV/Å unless a doubt says otherwise, by our optimiser, in which a learned potential only chooses the next point. Each energy is then a single point with a search for lower electronic states, magnetic ones included. The values in HSE06-D3(BJ), rev-vdW-DF2, RPBE and ωB97M-V are such single points on r²SCAN+rVV10's structures, and not those methods' own minima or saddles. RPBE has no dispersion term, so can put a state that dispersion binds, as it does a large adsorbed molecule, far too high.", "search": "Paths were searched with the potential PET-MAD (PET-MAD-S 1.6, learned from r²SCAN without spin), with D3(BJ) added. From 18 choices of reacting atoms it relaxed 256 poses with the bonds half made, tried to climb from 38 of them to saddles, and drove the bonds from 20 other starts, and found 18 paths, repeats included. The choices were of these sorts: at an OH bonded to two Al and one Hf, with that group's own hydrogen; at an OH bonded to two Al, with that group's own hydrogen; at an OH bonded to two Al and one Hf, with the proton of a neighbour, an OH bonded to two Al; at an OH bonded to two Al, with the proton of a neighbour, an OH bonded to two Al. A second learned potential made 139 further searches for saddles. The path that is given began as the second potential's proposal. 7 of the lowest paths were then tried in DFT. The record gives one that runs downhill from the gas if there is one, and otherwise the lowest, preferring those without side reactions. Each saddle has a negative curvature in DFT, and was followed down on both sides. A lower path, or another reaction altogether, may exist.", "zero_point_terms": "They are harmonic, from the vibrations of 11 atoms at and around the reacting bonds, with all the others held. Each is for r²SCAN+rVV10's own states, and needn't suit a method whose value is between others.", "warnings": "The optimiser's points go through the program's interface for dynamics, which can warn of a trajectory's energy whenever the search jumps to an unrelated structure. A real change of electronic state at a given structure shows against its single point, and is then listed as a doubt."}, "known_errors": ["This sort of step missed our check against measurements. Against 4 measured apparent activation energies, of silanes with silica's OH and of water with Al–CH₃, with zero-point terms added, r²SCAN+rVV10 was off by 0.27 eV on average (31% of their mean size), and too low in 2. On the same structures the error was 0.26 eV (30%) in HSE06-D3(BJ), 0.28 eV (33%) in rev-vdW-DF2, 0.48 eV (56%) in RPBE. Of 5 differences over 0.3 eV between those cases, r²SCAN+rVV10 had the right sign in 3, and was off by 0.45 eV (55%) on average. One reference was measured in supercritical CO₂, and one is our slope through two measured rates. No barrier of a metal precursor, or on a nitride, was checked. As a rough test of energies, one molecule's ligand exchanges in r²SCAN+rVV10 released this share of a whole cycle's measured heat, which includes the film's condensation: 72% for Al₂O₃.", "In 97 random steps of this kind, searched with one potential, a second search with twice the tries found a path more than 0.1 eV lower, or one with no barrier, in 16, where barriers averaged 0.9 eV. Three slower ones hadn't ended, and neither search can find a mechanism that wasn't among its routes.", "On our structures, mostly of non-metals, VASP's single points repeated 133 of r²SCAN+rVV10's barriers to 0.008 eV on average (1% of their mean size), and 159 reaction energies to 0.012 eV (1%). A finer k-mesh moved such values by under 0.01 eV on average (under 1%), and by 0.17 eV at most.", "Energies are electronic ones, extrapolated to no smearing, with no zero-point, thermal or entropy terms and no spin–orbit coupling. They hold for this slab and coverage, and the slab's size wasn't varied for this case."], "doubts": ["Some of these results are doubtful; see the notes after them."], "reacting_bonds": {"site_and_mechanism": "at an OH bonded to two Al, with that group's own hydrogen", "bonds_to_form": ["H139–Cl155", "Hf153–O118"], "bonds_to_break": ["O118–H139"], "bonds_free_to_break_or_stay": ["Hf153–Cl155"]}, "outcome": "Two saddles were found on the path. The path's largest rise is from the surface before the step to the products apart.", "values": [{"quantity": "barrier"}, {"quantity": "reverse barrier, out of an earlier well"}, {"quantity": "largest rise", "definition": "Each method's own largest rise from one state to a later one, between the reactants and the products, among the states that it calculated. In r²SCAN+rVV10 it's from the surface before the step to the products apart.", "eV": {"r²SCAN+rVV10": 2.42, "HSE06-D3(BJ)": 2.4, "rev-vdW-DF2": 2.21, "RPBE": 1.66, "ωB97M-V": 2.44}, "agreement": "The slab's 4 methods with dispersion span 0.23 eV, or 10% of r²SCAN+rVV10's value.", "zero_point_term_to_add_eV": {"r²SCAN+rVV10": -0.17}}, {"quantity": "reaction energy", "definition": "The energy of the products apart less that of the surface before the step. It's negative where the step releases energy. The surface after was relaxed from this path's end, and may not be in its lowest form.", "eV": {"r²SCAN+rVV10": 2.42, "HSE06-D3(BJ)": 2.4, "rev-vdW-DF2": 2.21, "RPBE": 1.66, "ωB97M-V": 2.44}, "agreement": "The slab's 4 methods with dispersion agree on the sign, and span 0.23 eV, or 10% of r²SCAN+rVV10's value. RPBE, without dispersion, has the same sign as r²SCAN+rVV10.", "zero_point_term_to_add_eV": {"r²SCAN+rVV10": -0.17}}, {"quantity": "reaction energy to the lowest product found", "definition": "The same equation's energy, to the lowest product of a separate search over sites and conformers, which a learned potential proposed and DFT relaxed. No path to that product was calculated. This case's series take this value. Its route or site, before it relaxed: at an OH bonded to two Al and one Hf, with that group's own hydrogen. In it O113 is bonded to Al109, Hf153 and Al99; Hf153 is bonded to O121, O113, O132 and Cl155.", "eV": {"r²SCAN+rVV10": 1.56, "HSE06-D3(BJ)": 1.55, "rev-vdW-DF2": 1.39, "RPBE": 0.91, "ωB97M-V": 1.59}, "agreement": "The slab's 4 methods with dispersion agree on the sign, and span 0.20 eV, or 13% of r²SCAN+rVV10's value. RPBE, without dispersion, has the same sign as r²SCAN+rVV10."}, {"quantity": "reaction energy before anything leaves", "definition": "The energy of the path's end less that of the surface before the step.", "eV": {"r²SCAN+rVV10": 2.0, "HSE06-D3(BJ)": 1.97, "rev-vdW-DF2": 1.81, "RPBE": 1.55, "ωB97M-V": 2.07}, "agreement": "The slab's 4 methods with dispersion agree on the sign, and span 0.26 eV, or 13% of r²SCAN+rVV10's value. RPBE, without dispersion, has the same sign as r²SCAN+rVV10.", "zero_point_term_to_add_eV": {"r²SCAN+rVV10": -0.14}}, {"quantity": "desorption energy of what leaves", "definition": "The energy of the products apart less that of the path's end. It includes the surface's relaxation afterwards, and no barrier to it was searched for.", "eV": {"r²SCAN+rVV10": 0.42, "HSE06-D3(BJ)": 0.43, "rev-vdW-DF2": 0.4, "RPBE": 0.11, "ωB97M-V": 0.36}, "agreement": "The slab's 4 methods with dispersion agree on the sign, and span 0.07 eV, or 17% of r²SCAN+rVV10's value. RPBE, without dispersion, has the same sign as r²SCAN+rVV10.", "zero_point_term_to_add_eV": {"r²SCAN+rVV10": -0.04}}], "states": {"about": "All of these are r²SCAN+rVV10's, unless a key names another method. An atom's number is its place in the cell, and a bonded neighbour is any atom within about 1.3 times the sum of the covalent radii, which at a saddle can be a mere contact. Energies count from the surface before the step, with any arriving gas far away. An imaginary wavenumber is from DFT's curvature along a direction that the optimiser's model gave, so its size is a lower limit. Stiff vibrations are the harmonic ones above 1300 cm⁻¹, of the atoms around the reacting bonds alone. A slab's gap and edges are those of the whole thin slab at its k-points, surface states and underside included, so they aren't the material's own. Where a molecule has no bound empty level, its LUMO is a state of its box. The dipole is the whole cell's, and is positive where its positive end is on top.", "in_order": [{"state": "the surface before the step", "is": "a minimum", "energy_eV": 0.0, "lengths_Å": {"H139–Cl155": 2.2, "Hf153–O118": 3.09, "O118–H139": 0.97, "Hf153–Cl155": 2.45}, "stiff_vibrations_per_cm": [3599, 3673], "bonded_neighbours_Å": {"O118": "H139 0.97, Al107 1.82, Al104 1.90", "H139": "O118 0.97", "Hf153": "O132 1.90, O121 1.92, O113 2.19, Cl155 2.45, Cl154 2.48", "Cl155": "Hf153 2.45"}, "bader_charges_e": {"O118": -1.49, "H139": 0.59, "Hf153": 2.6, "Cl155": -0.72}, "gap_eV": {"r²SCAN+rVV10": 5.34, "HSE06-D3(BJ)": 6.17}, "band_edges_from_the_vacuum_eV": {"r²SCAN+rVV10": {"highest_filled": -6.86, "lowest_empty": -1.51}, "HSE06-D3(BJ)": {"highest_filled": -7.62, "lowest_empty": -1.45}}, "dipole_e_Å": -0.14}, {"state": "the path's start", "is": "a minimum", "energy_eV": 0.06, "lengths_Å": {"H139–Cl155": 2.13, "Hf153–O118": 3.13, "O118–H139": 0.97, "Hf153–Cl155": 2.46}}, {"state": "saddle 1", "is": "a saddle", "energy_eV": 0.96, "lengths_Å": {"H139–Cl155": 1.96, "Hf153–O118": 2.4, "O118–H139": 1.0, "Hf153–Cl155": 3.59}, "angles_deg": {"O118–H139–Cl155": 146, "Hf153–Cl155–H139": 51, "H139–O118–Hf153": 105, "Cl155–Hf153–O118": 52}, "imaginary_wavenumber_per_cm": 69, "stiff_vibrations_per_cm": [3114, 3686], "bonded_neighbours_Å": {"O118": "H139 1.00, Al107 1.85, Al104 1.97, Hf153 2.40", "H139": "O118 1.00", "Hf153": "O121 1.89, O132 1.90, O113 2.18, O118 2.40, Cl154 2.37", "Cl155": "none"}, "bader_charges_e": {"O118": -1.51, "H139": 0.62, "Hf153": 2.62, "Cl155": -0.77}, "gap_eV": {"r²SCAN+rVV10": 4.96, "HSE06-D3(BJ)": 5.77}, "dipole_e_Å": -0.54}, {"state": "intermediate 1", "is": "a minimum", "energy_eV": 0.89, "lengths_Å": {"H139–Cl155": 2.08, "Hf153–O118": 2.41, "O118–H139": 0.99, "Hf153–Cl155": 4.25}, "stiff_vibrations_per_cm": [3177, 3629], "bonded_neighbours_Å": {"O118": "H139 0.99, Al107 1.86, Al104 2.06, Hf153 2.41", "H139": "O118 0.99", "Hf153": "O121 1.89, O132 1.90, O113 2.13, O118 2.41, Cl154 2.35", "Cl155": "none"}, "bader_charges_e": {"O118": -1.5, "H139": 0.62, "Hf153": 2.62, "Cl155": -0.77}, "gap_eV": {"r²SCAN+rVV10": 4.93, "HSE06-D3(BJ)": 5.58}, "dipole_e_Å": -0.59}, {"state": "saddle 2", "is": "a saddle", "energy_eV": 2.03, "lengths_Å": {"H139–Cl155": 1.29, "Hf153–O118": 2.07, "O118–H139": 2.71, "Hf153–Cl155": 4.45}, "angles_deg": {"O118–H139–Cl155": 129, "Hf153–Cl155–H139": 21, "H139–O118–Hf153": 85, "Cl155–Hf153–O118": 55}, "imaginary_wavenumber_per_cm": 223, "stiff_vibrations_per_cm": [2782, 3730], "bonded_neighbours_Å": {"O118": "Al107 1.83, Al104 1.98, Hf153 2.07", "H139": "Cl155 1.29", "Hf153": "O121 1.89, O132 1.89, O118 2.07, O113 2.32, Cl154 2.40", "Cl155": "H139 1.29"}, "bader_charges_e": {"O118": -1.54, "H139": 0.34, "Hf153": 2.58, "Cl155": -0.34}, "gap_eV": {"r²SCAN+rVV10": 5.01, "HSE06-D3(BJ)": 5.85}, "dipole_e_Å": 0.18}, {"state": "the path's end", "is": "a minimum", "energy_eV": 2.0, "lengths_Å": {"H139–Cl155": 1.31, "Hf153–O118": 2.05, "O118–H139": 3.26, "Hf153–Cl155": 4.38}, "stiff_vibrations_per_cm": [2573, 3733], "bonded_neighbours_Å": {"O118": "Al107 1.82, Al104 1.97, Hf153 2.05", "H139": "Cl155 1.31", "Hf153": "O121 1.88, O132 1.89, O118 2.05, O113 2.34, Cl154 2.43", "Cl155": "H139 1.31"}, "bader_charges_e": {"O118": -1.53, "H139": 0.36, "Hf153": 2.58, "Cl155": -0.38}, "gap_eV": {"r²SCAN+rVV10": 4.97, "HSE06-D3(BJ)": 5.82}, "dipole_e_Å": 0.19}, {"state": "the surface after the step", "is": "a minimum", "lengths_Å": {"Hf153–O118": 2.07}, "stiff_vibrations_per_cm": [3736], "bonded_neighbours_Å": {"O118": "Al107 1.83, Al104 1.97, Hf153 2.07", "Hf153": "O132 1.89, O121 1.89, O118 2.07, O113 2.34, Cl154 2.39"}, "bader_charges_e": {"O118": -1.54, "Hf153": 2.59}, "gap_eV": {"r²SCAN+rVV10": 5.14, "HSE06-D3(BJ)": 5.94}, "band_edges_from_the_vacuum_eV": {"r²SCAN+rVV10": {"highest_filled": -6.4, "lowest_empty": -1.26}, "HSE06-D3(BJ)": {"highest_filled": -7.19, "lowest_empty": -1.24}}, "dipole_e_Å": 0.16}, {"state": "the leaving gas", "is": "a molecule of HCl", "lengths_Å": {"H139–Cl155": 1.28}, "stiff_vibrations_per_cm": [2970], "bonded_neighbours_Å": {"H139": "Cl155 1.28", "Cl155": "H139 1.28"}, "bader_charges_e": {"H139": 0.29, "Cl155": -0.29}, "homo_lumo_gap_eV": {"r²SCAN+rVV10": 7.77, "HSE06-D3(BJ)": 8.29}}]}, "structures": {"about": "Positions in Å of the reacting groups and the atoms that hold them, with the vacuum along +z. The slab is periodic in its plane, so two bonded atoms may be printed a cell apart. The minima and saddles are r²SCAN+rVV10's.", "the path's start": "Al104 -1.80 2.06 11.39; Al107 -0.90 4.67 11.69; O113 2.48 2.06 12.66; O118 -2.06 3.56 12.53; O121 0.61 4.24 12.63; O132 -0.39 1.52 12.64; H139 -2.01 3.45 13.49; Hf153 0.68 2.68 13.74; Cl154 2.17 2.00 15.56; Cl155 -1.03 3.30 15.38", "saddle 1": "Al104 -1.78 2.03 11.39; Al107 -0.86 4.73 11.66; O113 2.34 2.16 12.80; O118 -1.70 3.48 12.72; O121 0.67 4.36 12.57; O132 -0.41 1.42 12.60; H139 -2.20 3.85 13.50; Hf153 0.42 2.80 13.61; Cl154 1.08 2.32 15.84; Cl155 -2.09 4.84 15.19", "the path's end": "Al104 -1.77 2.05 11.44; Al107 -0.88 4.69 11.69; O113 2.32 2.13 12.82; O118 -1.60 3.44 12.81; O121 0.70 4.38 12.55; O132 -0.40 1.33 12.65; H139 -1.44 4.67 15.83; Hf153 0.22 2.86 13.56; Cl154 0.04 3.00 15.98; Cl155 -2.26 5.69 15.81"}, "notes_on_the_results": {"doubts": ["Another proposed path, which might be lower, came to nothing in DFT. It reacted in another way first.", "At saddle 2 none of the step's own bonds is clearly forming or breaking: each is either well beyond a bond's length or little changed by the unstable mode, in which H139 moves most. So it's either a very loose saddle or that of another motion on the way, such as a group's turning. Values that rest on it are this path's, and a better path may lie lower.", "The step draws O113 and O118, which are to hold Hf153, from 4.8 to 4.1 Å apart. Its energies include any strain of that, and may be far lower at a closer pair.", "This path's product lies 0.9 eV above the lowest that was found in r²SCAN+rVV10, so the rise to it is this path's alone, and the step's may be far lower."]}, "run_times": ["search for the lowest product with the learned potential PET-MAD and D3(BJ), 3 runs (155 to 159 atoms): 407 to 574 s each on 16 vCPUs (AMD EPYC, Intel Xeon).", "first guesses at the step's saddles with the learned potential PET-MAD and D3(BJ), 3 runs (155 to 159 atoms): 363 to 741 s each on 16 vCPUs (AMD EPYC, Intel Xeon).", "relaxations with a learned potential, and not DFT, 3 runs (153 to 157 atoms): 12 to 36 s each on one shared H100.", "checks of the proposed structures with the learned potential PET-MAD and D3(BJ), 4 runs (155 to 159 atoms): 33 to 130 s each on 8 vCPUs (AMD EPYC, Intel Xeon).", "r²SCAN+rVV10 relaxation in our DFT code, with the learned potential PET-MAD choosing the steps, 18 runs (153 to 157 atoms): 35 to 224 s each on 16 vCPUs (AMD EPYC, Intel Xeon).", "r²SCAN+rVV10 single point in our DFT code, with a search for lower electronic states, 24 runs (153 to 157 atoms): 46 to 277 s each on 16 vCPUs (AMD EPYC, Intel Xeon).", "r²SCAN+rVV10 relaxation of a molecule in our DFT code, with the learned potential PET-MAD choosing the steps, 2 runs (2 to 5 atoms): 17 s each on 8 vCPUs (AMD EPYC, Intel Xeon).", "r²SCAN+rVV10 single point of a molecule in our DFT code, with a search for lower electronic states, 2 runs (2 to 5 atoms): 14 to 31 s each on 8 vCPUs (AMD EPYC).", "relaxations with the learned potential PET-MAD and D3(BJ), 3 runs (153 to 157 atoms): 46 to 226 s each on 16 vCPUs (AMD EPYC).", "search for the step's paths with the learned potential PET-MAD and D3(BJ) (155 atoms): 4,759 s on 16 vCPUs (Intel Xeon).", "searches for saddles and their ends with a learned potential, and not DFT, 3 runs (155 atoms): 10 to 188 s each on one shared H100.", "turning groups about their bonds, with no energies: 3 s on 4 vCPUs (AMD EPYC).", "r²SCAN+rVV10 search for saddles and their ends in our DFT code, with the learned potential PET-MAD choosing the steps (155 atoms): 3,318 s on 16 vCPUs (AMD EPYC).", "rev-vdW-DF2 single point in our DFT code, with a search for lower electronic states, 3 runs (153 to 155 atoms): 61 to 118 s each on 16 vCPUs (Intel Xeon).", "RPBE single point in our DFT code, with a search for lower electronic states, 3 runs (153 to 155 atoms): 26 to 101 s each on 16 vCPUs (AMD EPYC, Intel Xeon).", "HSE06-D3(BJ) single point in our DFT code, with a search for lower electronic states, 3 runs (153 to 155 atoms): 16 to 19 s each on one H100.", "ωB97M-V single point in our DFT code, with a search for lower electronic states, 3 runs (153 to 155 atoms): 24 to 27 s each on one H100.", "rev-vdW-DF2 single point of a molecule in our DFT code, with a search for lower electronic states (2 atoms): 34 s on 8 vCPUs (Intel Xeon).", "RPBE single point of a molecule in our DFT code, with a search for lower electronic states (2 atoms): 8 s on 8 vCPUs (AMD EPYC 9755).", "HSE06-D3(BJ) single point of a molecule in our DFT code, with a search for lower electronic states (2 atoms): 32 s on 8 vCPUs (Intel Xeon).", "ωB97M-V single point of a molecule in our DFT code, with a search for lower electronic states (2 atoms): 80 s on 8 vCPUs (Intel Xeon).", "rev-vdW-DF2 single points on 4 structures in our DFT code, with a search for lower electronic states (155 atoms): 252 s on 16 vCPUs (Intel Xeon).", "RPBE single points on 4 structures in our DFT code, with a search for lower electronic states (155 atoms): 412 s on 16 vCPUs (Intel Xeon).", "HSE06-D3(BJ) single points on 4 structures in our DFT code, with a search for lower electronic states (155 atoms): 55 s on one H100.", "ωB97M-V single points on 4 structures in our DFT code, with a search for lower electronic states (155 atoms): 108 s on one H100.", "r²SCAN+rVV10 force constants by finite differences in our DFT code, 6 runs (153 to 155 atoms): 527 to 1,477 s each on 16 vCPUs (AMD EPYC, Intel Xeon).", "r²SCAN+rVV10 force constants by finite differences in our DFT code (2 atoms): 63 s on 8 vCPUs (Intel Xeon)."]}